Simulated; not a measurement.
{"formula": "Ag4IBr3", "space_group": "I-42m", "property": "spin–orbit splittings at the band edges", "method": {"name": "r²SCAN with spin–orbit coupling", "program": "dft", "known_error": "In our tests on 11 semiconductors with no atom heavier than tellurium, r²SCAN's split-off energies were typically 5% under the measured ones (in Carrier and Wei, arXiv:cond-mat/0403409), while its gaps are usually too narrow, and its spin splittings have had only one test against measurement (Sakano et al., arXiv:1205.3005)."}, "notes": ["The bands, and so the gap, were made self-consistent with spin–orbit coupling, with no atom moved.", "The remaining notes are on the crystal's structure and ground state.", "r²SCAN+rVV10 puts Cu's and Ag's filled d levels too high, so such a compound's gap is typically 1 to 2 eV too narrow, and can close.", "With spin–orbit coupling a gap in r²SCAN+rVV10 is usually too narrow, so it needn't be nearer the real one than the gap without."], "values": {"r²SCAN_gap_without_the_coupling_eV": 1.57, "r²SCAN_gap_with_the_coupling_eV": 1.46, "valence_top_at": "Γ", "conduction_bottom_at": "Γ", "valence_split_off_energy_eV": 0.27, "valence_spin_splitting_meV": 0, "valence_spin_splitting_coefficient_α_eV_Å": 0.1, "conduction_spin_splitting_meV": 0, "conduction_spin_splitting_coefficient_α_eV_Å": "under 0.05"}, "measured": ["Measured on AgBr0.75I0.25 (alloy, Fm-3m): band gap 2.45 eV (4.2 K, analysis of the indirect optical absorption edge)."], "structure": {"cell": {"a": 6.259, "c": 12.586}, "sites": [["Ag", "8i", 0.2421, 0.2421, 0.3715], ["I", "2a", 0, 0, 0], ["Br", "2b", 0, 0, 0.5], ["Br", "4d", 0, 0.5, 0.25]], "relaxed_in": "r²SCAN+rVV10", "starting_structure": "a calculated one from the Open Quantum Materials Database"}, "ground_state": {"method": "r²SCAN+rVV10", "program": "dft", "energy_above_hull_meV_per_atom": 63, "magnetic_order": "none"}, "notes_on_the_results": {"notes": ["Without the coupling, the valence edge at Γ has three levels within 14 meV. With it, the second pair of levels there lies 12 meV lower than the first, and the third 272 meV lower. That fits one threefold level which the crystal field has split, with a split-off energy of 266 meV, though the levels' orbitals weren't examined.", "Without the coupling, the conduction edge isn't a threefold level that lies clear of the other bands, so it gets no split-off energy.", "Spins at the valence edge: the band's two branches lie within 1 meV of each other. Near Γ they part by 2αk, with a linear coefficient α of 0.10 eV Å across [0 0 1] and next to nothing along it. The two branches carry next to no spin.", "Spins at the conduction edge: the band's two branches lie within 1 meV of each other. Near Γ they have no splitting that is linear in k, or one with a coefficient under 0.05 eV Å."]}, "run_times": {"this_property": ["r²SCAN single point, 2 runs (8 atoms): 12 s (36 k-points) and 16 s (147 k-points) on 4 vCPUs (Intel Xeon).", "r²SCAN single point with band energies, 2 runs (8 atoms, 36 k-points): 10 s (bands at 3 k-points) and 21 s (bands at 39 k-points) on 4 vCPUs (Intel Xeon).", "r²SCAN+SOC single point with band energies (8 atoms, 36 k-points, with a search for the band edges over many further k-points): 38 s on 16 vCPUs (Intel Xeon).", "Together these used 14 vCPU-minutes."]}}